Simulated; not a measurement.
{"formula": "V3TeBr4Cl3", "space_group": "P1", "property": "effective masses", "method": {"name": "r²SCAN+U+rVV10 without spin–orbit coupling or phonons, as the bare bands' conductivity masses, averaged over each edge's carriers at 300 K", "program": "The DFT code and BoltzTraP2 26.3.1"}, "notes": ["A carrier's mass is the harmonic mean over directions.", "The distance to the next band is the least at one k-point, among the states within 0.1 eV of the edge.", "A density-of-states mass is that of one band with both spins which would hold as many carriers.", "Spin–orbit coupling on its heavy atoms can change the masses markedly.", "The moments are held in their order, which a real crystal may have lost at 300 K. Another order, even of nearly the same energy, can halve or double a heavy mass.", "These masses can depend strongly on the U, and with the same U two codes differed by a quarter in one of our tests. Real carriers in such a crystal may hop as small polarons, which are left out.", "Coordinates of k are in the reciprocal axes of the conventional cell.", "The remaining notes are on the crystal's structure and ground state.", "In our tests on five chlorides and bromides, the gap in r²SCAN with a U was up to 1.5 eV too narrow.", "r²SCAN+U+rVV10 can choose the wrong magnetic order, or give one to a crystal that really has none.", "With a U, an order of the d orbitals can distort a crystal far more than it really does."], "caution": "Some of these results are doubtful; see the notes after them.", "values": {"electron_mass_mₑ": 16, "electron_masses_by_direction_mₑ": {"at 15° from the normal to the ac plane": 10, "at 7° from a": 20, "at 15° from the normal to the ab plane": 22}, "electron_mass_within_layers_mₑ": 14, "electron_density_of_states_mass_mₑ": 9.4, "effective_density_of_conduction_states_at_300_K_per_cm3": 7.2e+20, "conduction_bottom_at": "near k = (0, 0.41, 0.13)", "distance_to_the_next_conduction_band_of_its_spin_eV": 0.08, "distance_to_the_conduction_bottom_of_the_other_spin_eV": 1.3, "hole_mass_mₑ": 6.2, "hole_masses_by_direction_mₑ": {"at 13° from c": 3.6, "at 13° from the normal to the bc plane": 6.5, "at 11° from the normal to the ac plane": 21}, "hole_mass_within_layers_mₑ": 6.1, "hole_density_of_states_mass_mₑ": 4.4, "effective_density_of_valence_states_at_300_K_per_cm3": 2.4e+20, "valence_top_at": "zone-boundary point k = (0, 0, 0.5)", "distance_to_the_next_valence_band_of_its_spin_eV": 0.13, "distance_to_the_valence_top_of_the_other_spin_eV": 0.32}, "structure": {"cell": {"a": 6.206, "b": 7.22, "c": 7.38, "alpha": 60.82, "beta": 88.8, "gamma": 89.53}, "sites": [["V", "1a", 0, 0, 0], ["V", "1a", 0.0019, 0.5332, 0.0004], ["V", "1a", 0.9934, 0.5165, 0.494], ["Te", "1a", 0.7112, 0.6727, 0.1749], ["Br", "1a", 0.247, 0.3473, 0.8307], ["Br", "1a", 0.7755, 0.6796, 0.6676], ["Br", "1a", 0.7757, 0.186, 0.151], ["Br", "1a", 0.7773, 0.1778, 0.6743], ["Cl", "1a", 0.2025, 0.8385, 0.3127], ["Cl", "1a", 0.2065, 0.3719, 0.3221], ["Cl", "1a", 0.223, 0.8431, 0.8466]], "relaxed_in": "r²SCAN+U+rVV10 (U = 1 eV on V)", "starting_structure": "a calculated one, made by putting other elements into a structure from the Materials Project or the Crystallography Open Database and relaxing it with the learned potential PET-OMat"}, "ground_state": {"method": "r²SCAN+U+rVV10", "program": "dft", "energy_above_hull_meV_per_atom": 137, "magnetic_order": "ferromagnetic"}, "notes_on_the_results": {"notes": ["HSE06 puts the conduction bottom at zone-boundary point k = (0, 0.5, 0.5), so the electrons' masses may differ from these.", "The gap of these bands, 0.77 eV, is well under HSE06's, 1.93, but HSE06 can overstate the gaps of such compounds, so either may be the nearer.", "The remaining notes are on the crystal's structure and ground state.", "The crystal's relaxation began in space group P3m1 with 11 atoms in the primitive cell, and didn't keep that symmetry."], "on_the_method": {"known_error": "We have no test on magnets or on bands as narrow as its electrons' and holes', whose masses depend strongly on the functional and the U, and whose real carriers often hop as small polarons."}}, "run_times": {"this_property": ["r²SCAN+U+rVV10 single point with band energies, 6 runs (11 atoms, 150 k-points, spin-polarised): from 35 s (bands at 41 k-points) to 80 s (bands at 320 k-points) on 16 vCPUs (Intel Xeon), summing to 6.2 min.", "BoltzTraP2, band interpolation and Boltzmann transport (11 atoms, 9 bands, 413 irreducible k-points): 12 s on 4 vCPUs (Intel Xeon).", "Together these used 99 vCPU-minutes."]}}